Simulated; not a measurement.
{"formula": "Gd5As2O10I", "space_group": "C2/m", "property": "lattice thermal conductivity", "of": {"temperature_K": 300}, "method": {"name": "the phonons' Boltzmann equation with three-phonon, four-phonon and isotope scattering but none by spins, and wave-like tunnelling between branches, on forces from r²SCAN", "program": "The DFT code, phono3py 4.13 and FourPhonon 1.3, with our own scripts for the force constants", "known_error": "In our test of r²SCAN near 300 K on 44 crystals that are bonded in three dimensions, it lay typically 13% above single crystals' measured values and 50% above polycrystals', and one in ten was off by a factor of 2. None of those was a metal or a magnet, or held hydrogen."}, "notes": ["The crystal is taken as perfectly ordered, and any mixing of its elements on one kind of site, as in a solid solution, would usually lower the conductivity, and greatly if their masses differ widely.", "The conductivity is a mean over directions, for the perfect lattice as it is at 0 K, whether or not that survives to this temperature.", "The force constants were fitted to the forces in 40 randomly displaced supercells, with Born charges found by perturbation theory with PBEsol, on the crystal as relaxed in that.", "The forces are those of the antiferromagnetic state that was calculated, at 0 K. Heat that the spins carry is left out, and so is their scattering of phonons. That scattering would lower the lattice's part, above all where the spins are disordered. In our test at 300 K, MnF₂, MnO and MnTe, and NiO and Fe₂O₃ with a U, came out at 0.7 to 1.4 times their measured conductivities, but Cr₂O₃ at 3.4 times.", "The strongest bonds set the cubic forces' share, which says little of a loosely held atom.", "The carriers' medians are weighted by the heat that each mode carries, and that of the free path needn't be the product of the other two. These medians follow whichever modes still carry the heat, so more scattering can raise them.", "The carriers' speed along a direction is only its part that way, and the figures that name no direction are of the mean.", "Branches are counted from the lowest at each wavevector.", "The phonons' mesh has 450 wavevectors, and a listed mode's share of the heat is that of all its equivalent wavevectors together. The modes nearest Γ also stand for the longer waves that the mesh misses, so their shares, and those of the lowest frequencies, depend on the mesh.", "Tunnelling between branches is in the conductivity, and is left out of the shares of the heat and of the medians.", "An element's sites are numbered in the order in which the structure lists them.", "The heat capacity and the diffusivity too are the vibrations' alone.", "Wavevectors q are in the reciprocal axes of the conventional cell.", "The values leave out spin–orbit coupling.", "The remaining notes are on the crystal's structure and ground state.", "The gap in r²SCAN is typically 20 to 30% too narrow, by our tests.", "r²SCAN can choose the wrong magnetic order, or give one to a crystal that really has none."], "values": {"conductivity_W_per_m_K": 2.5, "conductivity_by_axis_W_per_m_K": {"a": 2.6, "b": 3.2, "c": 1.7}, "principal_conductivities_W_per_m_K": [1.6, 2.7, 3.2], "isotopically_pure_conductivity_W_per_m_K": 2.5, "conductivity_in_100_nm_grains_W_per_m_K": 2.0, "conductivity_by_axis_within_one_100_nm_grain_W_per_m_K": {"a": 2.1, "b": 2.6, "c": 1.4}, "frequency_below_which_heat_is_carried_in_100_nm_grains_cm-1": {"50%": 66, "90%": 362}, "percent_of_heat_by_the_lowest_three_branches_in_100_nm_grains": 50, "lattice_thermal_diffusivity_mm2_per_s": 1.1, "isochoric_heat_capacity_MJ_per_m3_K": 2.21, "heat_carriers": {"median_free_path_nm": 14, "median_speed_km_per_s": 2.3, "median_lifetime_ps": 6.0, "percent_of_heat_capacity_that_carries_half_the_heat": 1.1}, "heat_carriers_along_the_best_direction": {"median_speed_km_per_s": 1.9, "median_lifetime_ps": 4.9, "percent_of_heat_capacity_that_carries_half_the_heat": 1.1}, "heat_carriers_along_the_worst_direction": {"median_speed_km_per_s": 1.5, "median_lifetime_ps": 8.4, "percent_of_heat_capacity_that_carries_half_the_heat": 0.45}, "frequency_below_which_heat_is_carried_cm-1": {"50%": 49, "90%": 319}, "percent_of_heat_by_frequency_cm-1": {"0 to 50": 50, "50 to 100": 26, "100 to 150": 8, "150 to 200": 2, "200 to 250": 2, "250 to 300": 1, "300 to 350": 3, "350 to 400": 2, "400 to 450": 1, "450 to 500": 1, "over 500": 4}, "percent_of_heat_by_branch": {"1": 17, "2": 21, "3": 22, "4": 5, "5": 4, "6": 4, "7 to 54": 27}, "modes_that_carry_the_most_heat": [{"branch": 3, "at": "q = (0, 1/9, 0)", "equivalent_wavevectors": 2, "frequency_cm-1": 35, "speed_km_per_s": 5.0, "lifetime_ps": 31, "percent_of_heat": 4.4}, {"branch": 3, "at": "q = (1/5, 1/9, 0)", "equivalent_wavevectors": 4, "frequency_cm-1": 45, "speed_km_per_s": 4.8, "lifetime_ps": 17, "percent_of_heat": 3.6}, {"branch": 3, "at": "q = (1/5, 0, 0)", "equivalent_wavevectors": 2, "frequency_cm-1": 33, "speed_km_per_s": 5.3, "lifetime_ps": 26, "percent_of_heat": 3.5}, {"branch": 1, "at": "q = (1/5, 0, 0)", "equivalent_wavevectors": 2, "frequency_cm-1": 15, "speed_km_per_s": 2.5, "lifetime_ps": 77, "percent_of_heat": 2.3}, {"branch": 3, "at": "q = (1/5, 1/9, −1/5)", "equivalent_wavevectors": 4, "frequency_cm-1": 46, "speed_km_per_s": 4.4, "lifetime_ps": 11, "percent_of_heat": 2.1}, {"branch": 2, "at": "q = (0, 1/9, 0)", "equivalent_wavevectors": 2, "frequency_cm-1": 17, "speed_km_per_s": 2.6, "lifetime_ps": 58, "percent_of_heat": 2.1}, {"branch": 2, "at": "q = (0, 0, 1/5)", "equivalent_wavevectors": 2, "frequency_cm-1": 22, "speed_km_per_s": 2.5, "lifetime_ps": 42, "percent_of_heat": 1.6}, {"branch": 2, "at": "q = (1/5, 1/9, 0)", "equivalent_wavevectors": 4, "frequency_cm-1": 27, "speed_km_per_s": 2.8, "lifetime_ps": 22, "percent_of_heat": 1.6}], "heat_capacity_weighted_anharmonic_linewidth_percent_of_frequency": 3.1, "cubic_forces_at_classical_thermal_displacements_percent_of_harmonic": 15, "four_phonon_percent_of_heat_carrying_phonons_scattering": 9, "tunnelling_percent_of_conductivity": 15}, "structure": {"cell": {"a": 12.246, "b": 5.639, "c": 9.038, "beta": 116.51}, "sites": [["Gd", "2a", 0, 0, 0], ["Gd", "4i", 0.256, 0, 0.8806], ["Gd", "4i", 0.4977, 0, 0.7126], ["As", "4i", 0.2204, 0, 0.3852], ["O", "4i", 0.365, 0, 0.3927], ["O", "8j", 0.1189, 0.2536, 0.9141], ["O", "8j", 0.1438, 0.236, 0.2399], ["I", "2c", 0, 0, 0.5]], "relaxed_in": "r²SCAN", "starting_structure": "a guess, made by putting other elements into another crystal's structure, and relaxing or resizing it with learned potentials"}, "ground_state": {"method": "r²SCAN", "program": "dft", "energy_above_hull_meV_per_atom": 0, "magnetic_order": "antiferromagnetic"}, "notes_on_the_results": {"notes": ["The direction of the lowest principal value lies 9° from the normal to a and b.", "The conductivity would be 10% higher without four-phonon scattering, and unchanged in the relaxation-time approximation.", "Our own correction for the longest sound waves, which phono3py's mesh samples poorly, gives 11% of the conductivity.", "The grains' walls are taken to scatter every phonon. The conductivity in grains includes 0.37 W/(m K) of tunnelling, which was calculated again with the walls' scattering added to the modes' widths. The values by axis within one grain include tunnelling.", "Tunnelling isn't calculated again for the mean values without four-phonon scattering and with one isotope of each element, but is held at 0.37 W/(m K).", "By the fitted force constants, the lowest optical mode at Γ is 66 cm⁻¹, moving the atoms mostly along b, with 59% of its kinetic energy on I, 24% on Gd (21% on Gd2) and 16% on O (13% on O1); and the lowest mode of the waves that double the cell, at q = (0, 0, 1/2), is 32 cm⁻¹, moving the atoms mostly along b, with 81% of its kinetic energy on Gd (40% on Gd2 and 25% on Gd3) and 10% on O. Under 40 cm⁻¹ the fit can be off by tens of cm⁻¹, and can hide a weak instability. A mode can be low because its atoms are heavy, so these shares needn't show which atom is held most loosely.", "A separate calculation of its harmonic spectrum, by frozen waves, found no imaginary mode at its own wavevectors."]}, "run_times": {"this_property": ["Drawing of randomly displaced supercells: 3 s on 4 vCPUs (AMD EPYC).", "r²SCAN single point, 44 runs (spin-polarised): from 25 s (144 atoms, 1 k-point) to 6.1 min (180 atoms, 3 k-points) on 16 vCPUs, summing to 79 min.", "PBEsol single point, 2 runs (36 atoms, spin-polarised): 16 s (25 k-points) and 44 s (100 k-points) on 16 vCPUs (Intel Xeon).", "PBEsol relaxation (36 atoms, 25 k-points, spin-polarised, 7 steps): 22 s on 16 vCPUs (Intel Xeon).", "PBEsol single point with band energies, 3 runs (36 atoms, 100 k-points, spin-polarised): from 46 s (bands at 30 k-points) to 76 s (bands at 64 k-points) on 16 vCPUs (Intel Xeon), summing to 2.9 min.", "PBEsol DFPT permittivity and Born charges with their ground state (36 atoms, 30 k-points, further k-points of its own for the field's response, spin-polarised): 3.2 min on 16 vCPUs (Intel Xeon).", "phono3py and FourPhonon, phonon Boltzmann transport with three-phonon scattering and randomly sampled four-phonon processes, after a fit of force constants to given forces (18 atoms, 450 three-phonon q-points): 8.9 min on 16 vCPUs (AMD EPYC).", "Together these used 26 vCPU-hours."]}}